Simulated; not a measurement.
{"formula": "TlRuCl6", "space_group": "R-3m", "property": "refractive index and optical absorption", "method": {"name": "r²SCAN+rVV10 by independent particles, moved to HSE06's gap, without excitons, local fields, phonons or spin–orbit coupling", "program": "dft", "known_error": "We have no test on magnets, and in our tests on 54 other crystals with direct gaps over 1.2 eV, it missed the refractive index measured below the gap by 3% on average."}, "notes": ["In a magnet one shift for all transitions is crude, and those within an ion's own shell, which colour many such crystals, are missing. With Tl, spin–orbit coupling could lower the edge by anything from almost nothing to about 1.2 eV, and no value from this spectrum is corrected for that. If p, d or f levels of Tl form a band edge, spin–orbit coupling mixes them, which can brighten a weak or forbidden transition, though not one that parity forbids.", "Spin–orbit coupling, which is left out, may change the gap and this spectrum.", "The onsets share the error of HSE06's gap. In our one test on a magnet of a 4d or 5d metal HSE06's gap was about 2 eV wider than the measured one, and in 44 magnetic insulators of 3d metals it missed by 0.7 eV on average.", "The remaining notes are on the crystal's structure and ground state.", "Without a U, the gap in r²SCAN+rVV10 of a compound with moments on an open d shell can be several times too narrow.", "The magnetic orders were compared without spin–orbit coupling, which is strong on Ru, and can change which is lowest.", "r²SCAN+rVV10 can choose the wrong magnetic order, or give one to a crystal that really has none."], "structure": {"cell": {"a": 9.279, "c": 8.154}, "sites": [["Tl", "3a", 0, 0, 0], ["Ru", "3b", 0, 0, 0.5], ["Cl", "18h", 0.1162, 0.8838, 0.6645]], "relaxed_in": "r²SCAN+rVV10", "starting_structure": "a calculated one, made by putting other elements into a structure from the Materials Project or the Crystallography Open Database and relaxing it with the learned potential PET-OMat"}, "values": {"refractive_index_at_long_wavelengths": 2.64, "electronic_permittivity": 6.96, "refractive_index_at_589_nm": 3.1, "refractive_index_at_589_nm_by_polarisation": {"across c": 3.17, "along c": 2.95}, "birefringence_at_long_wavelengths": 0.23, "birefringence_at_589_nm": 0.223, "abbe_number": null, "onset_of_direct_absorption_at_1_per_μm_eV": 1.66, "onset_above_band_gap_eV": 0.16, "onset_of_direct_absorption_at_10_per_μm_eV": 1.71, "direct_absorption_at_589_nm_per_μm": 37, "efficiency_of_an_ideal_solar_cell_0.5_μm_thick_by_direct_absorption_percent": 26.3}, "ground_state": {"method": "r²SCAN+rVV10", "program": "dft", "energy_above_hull_meV_per_atom": 38, "magnetic_order": "antiferromagnetic"}, "notes_on_the_results": {"notes": ["Every transition is moved up by 0.74 eV, which makes the least direct gap 1.50 eV, as in HSE06. That is also its band gap.", "The transition across r²SCAN+rVV10's least direct gap is forbidden or nearly so: its Kane energy 2|p|²/m is under 0.01 eV. The first transition at that point whose mean Kane energy is 1 eV or more lies 2.51 eV higher.", "The polarisations' onsets lie close together: their spread, from where one reaches 1 per μm to where all do, is 0.04 eV.", "Up to 9 eV, the mean ε₂, smoothed by 0.1 eV, has peaks of 10 at 2.1 eV, 5.3 at 4.4 eV and 5.3 at 6.9 eV.", "Light of 589 nm lies above the direct gap, so the index there is the real part of a complex one, which we haven't tested and which can change fast with the wavelength. The mean index doesn't rise from 656 nm to 486, where it is 3.62 and 2.05, so it has no Abbe number.", "Sunlight (AM1.5G) offers 28.8 mA/cm² above the band gap of 1.50 eV, of which a film 500 nm thick on a mirror, with no reflection at its front, absorbs 23.7. With only the radiative loss of a perfect absorber with that gap, a film's efficiency would be 26.3%.", "The remaining notes are on the crystal's structure and ground state.", "The crystal's strongest bonds, judged by their lengths, formed chains before its relaxation, and now form a three-dimensional network."]}, "run_times": {"this_property": ["HSE06 single point with band energies (16 atoms, 3×3×3 k-mesh, bands at 4 k-points, spin-polarised): 83 s on 16 vCPUs (Intel Xeon).", "r²SCAN+rVV10 single point with independent-particle optics (16 atoms, 108 k-points, 155 bands, k·p interpolation between the k-points, spin-polarised): 46 s on 16 vCPUs (Intel Xeon).", "r²SCAN+rVV10 single point with independent-particle optics (16 atoms, 108 k-points, 1 k-point for the optics, 35 empty bands, spin-polarised): 24 s on 16 vCPUs (Intel Xeon).", "Together these used 41 vCPU-minutes."]}}